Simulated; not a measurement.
{"film": "amorphous In–Ga–Zn oxide (In:Ga:Zn = 5:1:6)", "defect": "one added H", "series": "Added H atoms in amorphous In–Ga–Zn oxide (In:Ga:Zn = 5:1:6), from site to site", "method": "Plane-wave PAW DFT in our DFT code, at the one k-point (¼, ¼, ¼) and at the film's own fixed lattice. r²SCAN found the structures, with the middle of a smooth cutoff at 330 eV in the searches and then at 540 eV. HSE06, DD-PBE0 and HISS are single points at those structures, at 510 eV. DD-PBE0 has 1/ε∞ = 0.256 of exact exchange, by the film's calculated ε∞, and HISS is a double range-separated hybrid. An even number of electrons was relaxed without spin, and then tested for a lower magnetic state in r²SCAN, but in the hybrids only at saddles with a narrow gap. \"HSE06, relaxed\" is no single point, but has each structure converged again in HSE06. At each charge DFT relaxed starting structures about the site, and for a full shell that stayed there a learned potential proposed more. The lowest form at the site was taken, which needn't be the lowest in the cell. Where hops were searched, it then settled, step by step, into any lower minimum that it reaches with its electrons kept, either over less than 0.2 eV or, if that minimum is no hop away, by a way no higher than its lowest hop. Values are for the settled form unless they say otherwise. H was searched throughout one sphere, of radius 3.5 Å about an O, so its forms lie at different places. At +1 it's a hydroxyl. At −1 it was searched as H⁻ on metal, and separately as a hydroxyl beside two electrons that metals trap within 4.2 Å of the H, and a level takes the lower of those in each method unless it says otherwise. That second search mostly began by drawing two metals together as the O between them made way. It had no learned potential, hops or settling, so how fast its form arises is unknown, and charge 0 wasn't started from it. A hop moves an O or H by over 1.5 Å to another site, or changes what an H is bonded to. It keeps any trapped electrons at every minimum and saddle on its way, and in r²SCAN has a barrier back of at least 0.15 eV. Its barrier is r²SCAN's highest saddle over the start, with no zero-point energy or correction for images. Where it has several, those within 0.1 eV of that one were tested too, and some lower ones, as where its prefactor is large. Its rate adds the waiting time over any of them that lengthens the wait by a quarter or more in some method. An untested one may still be the slowest. A rate is along that one way, and counts no time in any minimum but the start. A hop's end may fall further. A single hop may be undone, so these aren't the activation energies of diffusion. Climbing-image nudged elastic bands (NEBs) ran towards the likeliest neighbouring minima. A saddle was sought at each hump, and any that converged was relaxed down both sides, until saddles, or NEBs with no hump, joined the two ends, or a few rounds had run. The lowest hops found are given, with each sort of end in turn. Rates are from harmonic transition-state theory with quantum modes and no thermal expansion, times Skodje and Truhlar's tunnelling factor for a parabolic barrier. A prefactor is one saddle's rate divided by exp(−barrier/kT), so it includes the zero-point energy, which the barrier leaves out. Every method's rate has r²SCAN's prefactor, in which any other mode within 15 cm⁻¹ of zero counts as 15. The modes are the whole cell's, at the lower cutoff. Structures and charges are r²SCAN's. In, Ga and Zn count as bonded to O within 2.65, 2.35 and 2.5 Å, and to H within 2.45, 2.2 and 2.25. A bond to O is broken or made if it passes that by 0.15 Å on both sides. Coordinates are in Å from the O, the vacant site, the H or the middle of two H.", "film's_making": "The film is modelled by 7 cubic, periodic and stoichiometric cells of 162 atoms, with no surface and no hydrogen of their own. A learned potential cooled each from a melt, at 10 K/ps from 1,900 to 700 K, at no pressure. 1 more of this film's cells was dropped for beginning to crystallise. r²SCAN relaxed the cells to zero pressure, though a cube keeps a shear stress of about 1 GPa, and aged them: it put a vacancy (neutral, and +2) or a proton at each O, or a hydride beside each metal atom, relaxed, undid that and relaxed again, and kept any form that was over 0.04 eV lower with no O–O or metal–metal bond. A wider search can still find lower ones. A sputtered or ALD film isn't made so, and its structure may differ.", "known_errors": "At 34 sites r²SCAN's search was repeated with twice the effort and another seed. Of their 50 lowest barriers, 37 stayed within 0.05 eV. The rest moved by a median of 24%, and three several-fold, mostly as the defect began in another form. At the full cutoff and with opposite finite differences, 12 hops' r²SCAN prefactors moved by 0.08 of a decade (root mean square; 20%), but the harmonic approximation itself wasn't tested. Converged again in cells eight times as large, in r²SCAN at the lower cutoff, 61 barriers moved by 0.10 eV (root mean square; 12% of their mean), and most where the defect rearranges the film widely. Nine more had saddles whose filled level lay over r²SCAN's conduction edge or within 0.3 eV of it, and at least four of those ionised. Even with their electrons kept at the defect, the nine fell by 25% on average (17% in HSE06 at those structures), and two by over 75%. At the same structures, 31 r²SCAN barriers differed in VASP by 0.05 eV (root mean square; 6%). Against the RPA at the same structures, 36 barriers of defects with H were on average 12% lower in r²SCAN, and 7 to 8% in HSE06 and DD-PBE0, while HISS's scattered by 12%. For 24 of bare vacancies, the root mean square difference was 5% in HSE06 and DD-PBE0, 10% in r²SCAN and 14% in HISS. ", "lab_check": "We found no measurement of single hops in a film, or of H⁻'s, so only H⁺'s long-range diffusion was tested. For H⁺ in crystalline In₂O₃, HSE06's diffusivity at 450 °C was 6 times the measured one, within our bar of 30 times, but its activation energy was 44% (0.21 eV) too high, which misses our bar of 25%. In amorphous InGaZnO₄, HSE06's diffusivity (a geometric mean of eight cells) was off from four measured ones by a factor of 12 (from the logarithms' root mean square), within the bar of 30, being about 12 times too low at 100 °C and 19 times too high at 400. Its activation energy was 54% (0.44 eV) over the slope through those four, which misses the bar of 25%, and the other methods' were 46 to 68% over. The search was widened after the first comparison, in which HSE06 had a factor of 14 and 61%. The four are from one study, by way of a later paper's figure, of films rich in H whose ratio we took to be 1:1:1, and don't lie on one line: deuterium's slope up to 200 °C is 0.89 eV, and H's from 300 °C is 1.29. In crystalline ZnO, where we set no bar as measured slopes disagree, HSE06's diffusivity at 300 °C was about 85 times two measured ones, which traps may lower. Models of films' anneals and transistors' drift that were built on like calculations have missed their tests against measurements.", "cell": {"atoms": "In30 Ga6 Zn36 O90", "side_Å": 12.73, "film's_density_g/cm³": 6.14}, "site": "cell 7, site 100, an O that was chosen at random, apart from its cell's others", "charges": [{"charge": "+1", "start": {"hydrogen_is": "a hydroxyl", "hydrogen": [{"nearest_O_Å": 1.02, "next_O_Å": 1.52, "between_those_O_Å": 2.53, "nearest_O's_metals": "Zn at 2.05 Å (4 O), In at 2.18 Å (6 O), In at 2.22 Å (5 O)", "Bader_charge_e": 0.6}]}, "search": "19 relaxations at neighbouring places, 34 NEBs and 39 saddles", "hops": [{"hop": "the proton moves to another O", "saddles_on_the_way": 1, "H_moves_Å": [1.48], "film's_change": {"furthest_move": "O by 0.30 Å"}, "saddle": {"its_unstable_mode_moves_most": "H", "hydrogen": [{"nearest_O_Å": 1.203, "next_O_Å": 1.23, "between_those_O_Å": 2.4, "nearest_O's_metals": "Zn at 2.06 Å (4 O), In at 2.18 Å (6 O), In at 2.27 Å (5 O)", "Bader_charge_e": 0.59}], "atoms_within_3.5_Å_of_the_moving_H_xyz": "H 0.00 0.00 0.00; O -0.60 -0.15 -1.03; O 0.91 0.20 0.81; Zn -1.24 -1.72 0.15; In 1.19 0.99 -1.51; Zn -0.21 1.76 1.67; O -1.94 1.54 0.90; O -1.52 -1.26 2.00; Zn 2.11 -1.87 -0.05; O 0.33 -2.87 -0.13; In 0.78 -0.90 2.70; O 2.23 -0.84 -1.89; O 0.13 2.82 -1.32; In -1.88 2.65 -0.81; O -3.12 -1.17 -0.46; In -2.50 -0.28 -2.26; Zn 3.00 1.18 1.17; O 2.75 2.09 -0.56", "imaginary_wavenumber_cm⁻¹": 893}, "end": {"hydrogen_is": "a hydroxyl", "hydrogen": [{"nearest_O_Å": 0.99, "next_O_Å": 1.71, "between_those_O_Å": 2.62, "nearest_O's_metals": "Zn at 2.15 Å (4 O), In at 2.20 Å (7 O), Zn at 2.45 Å (5 O), In at 2.48 Å (6 O)", "Bader_charge_e": 0.58}]}, "end_over_the_start_eV": {"r²SCAN": 0.54, "HSE06": 0.56, "DD-PBE0": 0.56, "HISS": 0.56, "HSE06, relaxed": 0.56}, "barrier_eV": {"r²SCAN": 0.7, "HSE06": 0.73, "DD-PBE0": 0.74, "HISS": 0.77, "HSE06, relaxed": 0.73}, "barrier's_range_across_methods": {"eV": 0.06, "percent_of_their_mean": 8}, "zero-point_change_eV": -0.13, "rates": {"100 °C": {"prefactor_THz": 760.0, "log10_of_the_rate_per_second": {"r²SCAN": 5.4, "HSE06": 5.0, "DD-PBE0": 4.9, "HISS": 4.5, "HSE06, relaxed": 5.0}, "range_in_decades": 0.8, "H's_rate_over_D's": 3.0}, "250 °C": {"prefactor_THz": 290.0, "log10_of_the_rate_per_second": {"r²SCAN": 7.7, "HSE06": 7.4, "DD-PBE0": 7.4, "HISS": 7.1, "HSE06, relaxed": 7.4}, "range_in_decades": 0.6, "H's_rate_over_D's": 2.2}, "400 °C": {"prefactor_THz": 180.0, "log10_of_the_rate_per_second": {"r²SCAN": 9.0, "HSE06": 8.8, "DD-PBE0": 8.7, "HISS": 8.5, "HSE06, relaxed": 8.8}, "range_in_decades": 0.5, "H's_rate_over_D's": 1.9}}}, {"hop": "the proton moves to another O", "saddles_on_the_way": 2, "at_the_highest": "H turns on its O", "H_moves_Å": [3.75], "film's_change": {"furthest_move": "Zn by 0.65 Å", "move_over_0.5_Å": "1 Zn and 1 O", "bonds_broken": "1 Zn–O", "bonds_made": "1 In–O and 2 Zn–O"}, "saddle": {"its_unstable_mode_moves_most": "H", "hydrogen": [{"nearest_O_Å": 0.972, "next_O_Å": 2.05, "between_those_O_Å": 2.86, "nearest_O's_metals": "In at 2.19 Å (5 O), In at 2.22 Å (5 O)", "Bader_charge_e": 0.57}], "atoms_within_3.5_Å_of_the_moving_H_xyz": "H 0.00 0.00 0.00; O -0.24 -0.57 0.75; O -0.94 1.12 -1.45; Zn 1.46 -1.23 -1.30; O 2.07 0.69 -1.26; In -1.98 -0.74 -1.46; In -1.36 2.19 0.29; Zn 2.28 1.46 0.46; In 0.08 0.40 2.72; O 0.66 2.63 0.73; O -0.06 -1.63 -2.30; In -0.54 -2.72 1.07; O 2.09 0.48 2.18; O -1.83 1.20 2.26; O -2.24 -2.45 -0.16; In 0.97 1.45 -2.83; O 2.92 -1.61 -0.10", "imaginary_wavenumber_cm⁻¹": 245}, "end": {"hydrogen_is": "a hydroxyl", "hydrogen": [{"nearest_O_Å": 0.98, "next_O_Å": 1.84, "between_those_O_Å": 2.78, "nearest_O's_metals": "Zn at 2.10 Å (4 O), In at 2.20 Å (5 O), In at 2.27 Å (5 O)", "Bader_charge_e": 0.56}]}, "end_over_the_start_eV": {"r²SCAN": 0.71, "HSE06": 0.67, "DD-PBE0": 0.67, "HISS": 0.62, "HSE06, relaxed": 0.67}, "barrier_eV": {"r²SCAN": 0.96, "HSE06": 0.96, "DD-PBE0": 0.96, "HISS": 0.95, "HSE06, relaxed": 0.97}, "barrier's_range_across_methods": {"eV": 0.02, "percent_of_their_mean": 2}, "zero-point_change_eV": -0.05, "rates": {"100 °C": {"prefactor_THz": 150.0, "log10_of_the_rate_per_second": {"r²SCAN": 1.2, "HSE06": 1.2, "DD-PBE0": 1.3, "HISS": 1.4, "HSE06, relaxed": 1.1}, "range_in_decades": 0.2, "H's_rate_over_D's": 1.1}, "250 °C": {"prefactor_THz": 160.0, "log10_of_the_rate_per_second": {"r²SCAN": 5.0, "HSE06": 4.9, "DD-PBE0": 5.0, "HISS": 5.1, "HSE06, relaxed": 4.9}, "range_in_decades": 0.2, "H's_rate_over_D's": 1.0}, "400 °C": {"prefactor_THz": 170.0, "log10_of_the_rate_per_second": {"r²SCAN": 7.0, "HSE06": 7.0, "DD-PBE0": 7.1, "HISS": 7.1, "HSE06, relaxed": 7.0}, "range_in_decades": 0.1, "H's_rate_over_D's": 1.0}}}, {"hop": "the proton moves to another O", "saddles_on_the_way": 2, "at_the_highest": "H turns on its O", "H_moves_Å": [3.73], "film's_change": {"furthest_move": "O by 0.70 Å", "move_over_0.5_Å": "2 O and 1 Zn", "bonds_broken": "1 In–O and 1 Zn–O", "bonds_made": "2 In–O and 2 Zn–O"}, "saddle": {"its_unstable_mode_moves_most": "H", "hydrogen": [{"nearest_O_Å": 0.963, "next_O_Å": 2.11, "between_those_O_Å": 2.8, "nearest_O's_metals": "Zn at 1.98 Å (4 O), In at 2.13 Å (6 O), In at 2.61 Å (5 O)", "Bader_charge_e": 0.54}], "atoms_within_3.5_Å_of_the_moving_H_xyz": "H 0.00 0.00 0.00; O 0.18 -0.23 0.92; O -1.48 1.34 -0.70; O 1.50 0.51 -1.41; In -2.06 -0.65 -0.36; In 2.07 0.74 0.77; Zn 1.35 -1.43 -1.28; O -0.65 -2.16 -0.88; Zn -0.19 1.24 -2.18; Zn -0.31 -1.68 2.18; O 0.95 2.57 0.76; In -1.08 2.35 1.23; O -2.34 -1.36 1.57; O 3.04 -1.07 0.19; O -1.09 1.28 2.96", "imaginary_wavenumber_cm⁻¹": 349}, "end": {"hydrogen_is": "a hydroxyl", "hydrogen": [{"nearest_O_Å": 0.971, "next_O_Å": 2.29, "between_those_O_Å": 2.91, "nearest_O's_metals": "In at 2.18 Å (6 O), Zn at 2.23 Å (4 O), In at 2.29 Å (5 O)", "Bader_charge_e": 0.54}]}, "end_over_the_start_eV": {"r²SCAN": 0.5, "HSE06": 0.49, "DD-PBE0": 0.49, "HISS": 0.47, "HSE06, relaxed": 0.49}, "barrier_eV": {"r²SCAN": 0.97, "HSE06": 0.96, "DD-PBE0": 0.96, "HISS": 0.96, "HSE06, relaxed": 0.96}, "barrier's_range_across_methods": {"eV": 0.01, "percent_of_their_mean": 1}, "zero-point_change_eV": -0.03, "rates": {"100 °C": {"prefactor_THz": 91.0, "log10_of_the_rate_per_second": {"r²SCAN": 0.8, "HSE06": 0.9, "DD-PBE0": 1.0, "HISS": 1.0, "HSE06, relaxed": 1.0}, "range_in_decades": 0.2, "H's_rate_over_D's": 1.1}, "250 °C": {"prefactor_THz": 100.0, "log10_of_the_rate_per_second": {"r²SCAN": 4.6, "HSE06": 4.7, "DD-PBE0": 4.7, "HISS": 4.7, "HSE06, relaxed": 4.7}, "range_in_decades": 0.1, "H's_rate_over_D's": 1.1}, "400 °C": {"prefactor_THz": 110.0, "log10_of_the_rate_per_second": {"r²SCAN": 6.8, "HSE06": 6.8, "DD-PBE0": 6.8, "HISS": 6.8, "HSE06, relaxed": 6.8}, "range_in_decades": 0.1, "H's_rate_over_D's": 1.1}}}]}, {"charge": "−1", "start": {"hydrogen_is": "H on metal", "hydrogen": [{"nearest_O_Å": 2.381, "its_metals": "Zn at 1.63 Å (3 O), Zn at 1.86 Å (5 O), In at 2.01 Å (5 O), Zn at 2.16 Å (4 O)", "Bader_charge_e": -0.47}]}, "search": "22 relaxations at neighbouring places, 12 NEBs and 20 saddles", "ionising": "It can give electrons to the conduction band, as it becomes a hydroxyl. In r²SCAN the lowest such way found has its top 1.14 eV over the start. That is only an upper bound, and has no rate, since the band lies well over its true edge at this k-point.", "hops": [{"hop": "H moves among the metals", "saddles_on_the_way": 1, "H_moves_Å": [1.77], "film's_change": {"furthest_move": "O by 1.53 Å", "move_over_0.5_Å": "5 O", "bonds_broken": "1 In–O and 4 Zn–O", "bonds_made": "2 In–O, 1 Ga–O and 4 Zn–O"}, "saddle": {"its_unstable_mode_moves_most": "H", "hydrogen": [{"nearest_O_Å": 2.348, "its_metals": "Zn at 1.58 Å (3 O), Zn at 1.72 Å (5 O)", "Bader_charge_e": -0.41}], "atoms_within_3.5_Å_of_the_moving_H_xyz": "H 0.00 0.00 0.00; Zn -0.80 1.28 -0.46; Zn 0.60 -1.41 0.79; O 0.52 -1.67 -1.56; O -0.38 -0.33 2.40; O 2.29 1.10 0.71; Zn -1.34 -1.33 -2.00; In -2.30 -0.47 1.44; O -1.85 0.64 -2.02; O -1.32 -2.33 0.93; Zn 2.00 1.80 -1.03; O -2.08 1.73 1.02; O 0.28 2.85 -0.87; In 1.44 0.76 2.57; Ga 1.87 -0.84 -2.50; O 1.61 0.96 -2.72; O 2.37 -1.21 1.98; Zn 3.41 -0.47 0.40", "imaginary_wavenumber_cm⁻¹": 109}, "end": {"hydrogen_is": "H on metal", "hydrogen": [{"nearest_O_Å": 2.524, "its_metals": "Zn at 1.63 Å (3 O), Zn at 1.74 Å (4 O), Zn at 2.10 Å (4 O)", "Bader_charge_e": -0.45}]}, "end_over_the_start_eV": {"r²SCAN": 0.56, "HSE06": 0.76, "DD-PBE0": 0.77, "HISS": 0.99, "HSE06, relaxed": 0.76}, "barrier_eV": {"r²SCAN": 0.76, "HSE06": 0.89, "DD-PBE0": 0.89, "HISS": 0.98, "HSE06, relaxed": 0.89}, "barrier's_range_across_methods": {"eV": 0.22, "percent_of_their_mean": 25}, "zero-point_change_eV": -0.06, "rates": {"100 °C": {"prefactor_THz": 240.0, "log10_of_the_rate_per_second": {"r²SCAN": 4.1, "HSE06": 2.3, "DD-PBE0": 2.3, "HISS": 1.2, "HSE06, relaxed": 2.4}, "range_in_decades": 3.0, "H's_rate_over_D's": 1.2}, "250 °C": {"prefactor_THz": 200.0, "log10_of_the_rate_per_second": {"r²SCAN": 7.0, "HSE06": 5.7, "DD-PBE0": 5.7, "HISS": 4.9, "HSE06, relaxed": 5.7}, "range_in_decades": 2.1, "H's_rate_over_D's": 1.1}, "400 °C": {"prefactor_THz": 180.0, "log10_of_the_rate_per_second": {"r²SCAN": 8.6, "HSE06": 7.6, "DD-PBE0": 7.6, "HISS": 7.0, "HSE06, relaxed": 7.6}, "range_in_decades": 1.6, "H's_rate_over_D's": 1.1}}, "notes": ["In HISS there is little or no barrier back, so the end wouldn't last."]}]}], "note_on_the_runs": "A run of rough relaxations has up to four, with the time of all and the steps of the longest.", "run_times": ["rough r²SCAN relaxations of a search, in our DFT code, 11 runs (163 atoms): 122 to 542 s each on 8 vCPUs (AMD EPYC, Intel Xeon).", "rough r²SCAN bands, with their saddles and descents, in our DFT code, 46 runs (163 atoms): 145 to 2,481 s each on 8 vCPUs (AMD EPYC).", "r²SCAN saddle search and single point, in our DFT code, 5 runs (163 atoms): 253 to 656 s each on 8 vCPUs (AMD EPYC).", "single points in HSE06, DD-PBE0, HISS, with the search for lower states, in our DFT code, 8 runs (163 atoms): 35 to 73 s each on one H200.", "HSE06 saddle search and single point, in our DFT code, 4 runs (163 atoms): 27 to 36 s each on one H200.", "r²SCAN relaxation and single point, in our DFT code, 4 runs (163 atoms): 249 to 301 s each on 8 vCPUs (AMD EPYC).", "HSE06 relaxation and single point, in our DFT code, 4 runs (163 atoms): 20 to 25 s each on one H200.", "the whole cell's rough r²SCAN force constants, by finite differences, in our DFT code, 6 runs (163 atoms): 149 to 175 s each on one H200.", "the whole cell's rough r²SCAN force constants, by finite differences, in our DFT code, 2 runs (163 atoms): 178 to 183 s each on one H100.", "single points in r²SCAN, HSE06, DD-PBE0, HISS, with the search for lower states, in our DFT code, 4 runs (163 atoms): 39 to 47 s each on one H100."]}